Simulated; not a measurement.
{"formula": "CaTeO4", "space_group": "P2_1/c", "property": "band gap under pressure", "method": {"name": "r²SCAN, from cells of slightly less and more volume with the shape and atoms relaxed, at 0 K", "program": "dft", "known_error": "In our tests of r²SCAN on nine mostly stiff crystals without moments, the gap's dE/d ln V was on average 1.0 eV from the measured one and its dE/dP 7 meV per GPa, though a soft crystal's error per GPa can be many times that."}, "notes": ["The slopes leave out spin–orbit coupling, which can change them.", "The remaining notes are on the crystal's structure and ground state.", "The gap in r²SCAN is typically 20 to 30% too narrow, by our tests."], "values": {"gap_slope_with_pressure_meV_per_GPa": 60.1, "gap_slope_with_log_volume_eV": -6.11, "least_direct_gap_slope_with_log_volume_eV": -7.87, "hydrostatic_bulk_modulus_GPa": 102}, "structure": {"cell": {"a": 5.828, "b": 4.957, "c": 5.563, "beta": 106.06}, "sites": [["Ca", "2a", 0, 0, 0], ["Te", "2d", 0.5, 0, 0.5], ["O", "4e", 0.1986, 0.1478, 0.3987], ["O", "4e", 0.3727, 0.7478, 0.7113]], "relaxed_in": "r²SCAN", "starting_structure": "a calculated one from the Alexandria database"}, "ground_state": {"method": "r²SCAN", "program": "dft", "energy_above_hull_meV_per_atom": 30, "band_gap_eV": 2.41, "band_gap_with_spin_orbit_eV": 2.41, "magnetic_order": "none"}, "notes_on_the_results": {"notes": ["With 2% less and more volume (steps of 0.02 in ln V), and the shape and atoms relaxed, the pressure changes by +1.85 and −2.22 GPa, which is a bulk modulus of 102 GPa. Each 1% of volume changes a by 0.73%, b by 0.04% and c by 0.45%, and the angles too.", "The r²SCAN gap changes by +123 meV when squeezed and by −121 meV when stretched, so dE/d ln V is −6.11 eV and dE/dP is 60.1 meV per GPa.", "The least direct gap changes by +143 meV when squeezed and by −172 meV when stretched, so its dE/d ln V is −7.87 eV and its dE/dP is 77.4 meV per GPa.", "The remaining notes are on the crystal's structure and ground state.", "The crystal lies 30 meV per atom above another structure of this formula, one from the Materials Project in space group Pbcn."]}, "run_times": {"this_property": ["r²SCAN relaxation in a fixed cell, 9 runs (12 atoms, 252 k-points): from 9 s (1 step) to 24 s (5 steps) on 16 vCPUs, summing to 2.4 min.", "r²SCAN single point with band energies, 3 runs (12 atoms, 60 k-points, bands at 74 k-points): 15 to 16 s each on 4 vCPUs (Intel Xeon), summing to 46 s.", "Together these used 42 vCPU-minutes."]}}